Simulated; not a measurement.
{"formula": "C16H13NO4S", "space_group": "P-1", "property": "band gap", "method": {"name": "HSE06, without phonons or spin–orbit coupling, but for the values that name the coupling", "program": "dft", "known_error": ""}, "notes": ["HSE06's band edges were sought on its k-mesh, at points where the ground state's bands lie at or near their edges, and where its own levels pointed to a narrower gap. So a place that symmetry doesn't fix is usually taken from those bands, and is only rough.", "Coordinates of k are in the reciprocal axes of the conventional cell."], "structure": {"cell": {"a": 7.878, "b": 8.075, "c": 11.29, "alpha": 81.64, "beta": 86.56, "gamma": 70.79}, "sites": [["C", "2i", 0.0279, 0.0933, 0.2774], ["C", "2i", 0.0237, 0.7769, 0.541], ["C", "2i", 0.0864, 0.3543, 0.6423], ["C", "2i", 0.0885, 0.8401, 0.6305], ["C", "2i", 0.0947, 0.6487, 0.3579], ["C", "2i", 0.1543, 0.2231, 0.4598], ["C", "2i", 0.1844, 0.601, 0.9986], ["C", "2i", 0.2074, 0.0897, 0.2763], ["C", "2i", 0.2086, 0.295, 0.5548], ["C", "2i", 0.2232, 0.4198, 0.0273], ["C", "2i", 0.2682, 0.1542, 0.3658], ["C", "2i", 0.2785, 0.6642, 0.9044], ["C", "2i", 0.3529, 0.3045, 0.9621], ["C", "2i", 0.3938, 0.3061, 0.5544], ["C", "2i", 0.4098, 0.5508, 0.8389], ["C", "2i", 0.4463, 0.3697, 0.8687], ["H", "2i", 0.0663, -0.0084, 0.1174], ["H", "2i", 0.0859, 0.691, 0.0507], ["H", "2i", 0.1203, 0.4088, 0.7163], ["H", "2i", 0.1543, 0.3693, 0.1025], ["H", "2i", 0.2261, 0.8398, 0.6254], ["H", "2i", 0.2975, 0.0382, 0.2041], ["H", "2i", 0.383, 0.1631, 0.9854], ["H", "2i", 0.4061, 0.1531, 0.3618], ["H", "2i", 0.4113, 0.3725, 0.6277], ["H", "2i", 0.4212, 0.379, 0.47], ["H", "2i", 0.4867, 0.6018, 0.7691], ["H", "2i", 0.4949, 0.1743, 0.5629], ["H", "2i", 0.4482, 0.719, 0.18], ["O", "2i", 0.1428, 0.7148, 0.4531], ["O", "2i", 0.2121, 0.5972, 0.2843], ["O", "2i", 0.212, 0.9699, 0.9819], ["O", "2i", 0.3577, 0.9294, 0.7824], ["N", "2i", 0.0272, 0.9736, 0.8159], ["S", "2i", 0.2318, 0.8939, 0.8714]], "relaxed_in": "r²SCAN+rVV10", "starting_structure": "a measured one from the Crystallography Open Database"}, "values": {"band_gap_eV": 3.44, "gap_type": "indirect", "valence_top_at": "zone-boundary point k = (0.5, 0, 0)", "conduction_bottom_at": "zone-boundary point k = (0, 0.5, 0.5)", "least_direct_gap_eV": 3.56, "least_direct_gap_at": "near k = (0.22, −0.33, 0.09)", "band_gap_with_spin_orbit_eV": 3.44}, "ground_state": {"method": "r²SCAN+rVV10", "program": "dft", "energy_above_hull_meV_per_atom": 225, "band_gap_eV": 2.76, "magnetic_order": "none"}, "notes_on_the_results": {"notes": ["Spin–orbit coupling doesn't change the gap in r²SCAN on this structure, and so is taken not to change HSE06's.", "The remaining notes are on the crystal's structure and ground state.", "Its volume ends 6% smaller than in the measured structure from which it began. The calculation leaves out thermal and zero-point expansion."]}, "run_times": {"this_property": ["HSE06 single point with band energies (70 atoms, 18 k-points, bands at 8 k-points): 50 s on 32 vCPUs (Intel Xeon).", "r²SCAN single point, 2 runs (70 atoms): 14 s (18 k-points) and 42 s (64 k-points) on 16 vCPUs (Intel Xeon).", "r²SCAN single point with band energies, 3 runs (70 atoms, 18 k-points): from 18 s (bands at 15 k-points) to 55 s (bands at 94 k-points) on 16 vCPUs (Intel Xeon), summing to 1.9 min.", "r²SCAN+SOC single point with band energies (70 atoms, 18 k-points, with a search for the band edges over many further k-points): 25 s on 16 vCPUs (Intel Xeon).", "Together these used 79 vCPU-minutes.", "Of these, the runs added for a study of the band edges with spin–orbit coupling (methods run: r²SCAN, r²SCAN+SOC) used 52 vCPU-minutes.", "A calculation may also rest on runs that weren't added for it."]}}